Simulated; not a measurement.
{"material": "amorphous SiO₂/largely crystalline HfO₂ with an oxide layer of 50% Dy and 50% Sr", "family": "dipole layers between amorphous silica and largely crystalline hafnia", "design": {"dopant": "Dy", "codopant": "Sr", "share": 50}, "added_cations_1e14_per_cm2": {"Dy": 3.63, "Sr": 3.63}, "method": "Learned potentials made this structure. NEP89 quenched the two films, and PET-MAD relaxed them, and then, with every mass set to 25 u, melted the middle of the stack at 5000 K, held it at 3200 K for 4.5 ps, cooled it to 1400 K in 9 ps and then to 100 K, and relaxed it. r²SCAN in our DFT code at 500 eV (PAW, Γ point, dipole correction) then relaxed it for up to 12 steps, towards 0.12 eV/Å. Atoms tagged 0 stayed where the potentials put them, and those tagged 2 moved as one body. The undoped stacks' and crystalline oxides' values were calculated beforehand in our DFT code, with the same PAW files. A threshold shift is the vacuum step of a blank, which is the same stack with a layer of HfO₂, less this stack's. The learned potential is poor for open 4f shells, so it melted Y in place of Dy, and only the DFT relaxation tells the two apart. There Dy is trivalent, with its 4f electrons held in the core, so their levels are left out of the gap.", "check_against_measurements": "This method missed its check: for six elements, differences between mean shifts were 0.32 V off, where 0.25 was allowed and predicting no change gives 0.44. That supports a large change's direction, and not its size. The other quantities are unchecked. Measured with Dy alone, in other stacks: about −0.25 V from a 1 nm cap, of which an unknown share reached the interface (Van Elshocht et al., Journal of Vacuum Science and Technology B 27, 209, 2009). Measured with Sr alone, in other stacks: the most negative of five caps of unknown dose (Kirsch et al., Applied Physics Letters, 2008), whose shifts were 0.25 to 0.6 V in size (Sivasubramani et al., VLSI Symposium 2007).", "limits": "There is no silicon channel, gate metal or fixed charge, and the layer was put at the interface by hand. The potentials have no explicit long-range electrostatics. PET-MAD's energies favour large dipoles more than r²SCAN's do, so it probably exaggerates differences between layers. The slab's free faces can set its gap. The melt's height is fixed by an assumed volume for each oxide, which the added thickness mostly repeats.", "note": "This is one small glass. Its step scatters from glass to glass by 0.6 to 1.2 V, depending on the layer, so only the mean of many is a prediction. A state's shares are as our DFT code divides it among the atoms, and another division would give other shares.", "caution": "Some of these results are doubtful; see the notes after them.", "zero_of_the_shifts": "The blank only adds HfO₂ to HfO₂, which should shift nothing, yet its vacuum step lies 0.26 ± 0.05 V from that of the stack with no layer, for an unknown cause. So the zero of these shifts is unsure by about that much, and those from the blank were mostly more negative than the measured ones.", "threshold_shift_of_all_cells_V": {"mean": -0.905, "standard_error": 0.085, "cells": 127, "mean_from_the_stack_with_no_layer": -0.65}, "r2SCAN": {"vacuum_step_hafnia_less_silica_eV": -1.07, "slab_gap_eV": 4.411, "highest_filled_state_shares": {"O": 0.95, "Si": 0.01, "Hf": 0.02, "Dy": 0.01, "Sr": 0.01}, "lowest_empty_state_shares": {"O": 0.39, "Si": 0.0, "Hf": 0.61, "Dy": 0.0, "Sr": 0.0}, "threshold_shift_V": -0.43, "largest_force_left_eV_per_angstrom": 0.529, "dopants": {"Dy": {"effective_coordination_number": 5.68, "oxygen_bond_angstrom": 2.29, "share_of_its_oxygens_on_Si": 0.45, "share_of_its_oxygens_on_Hf": 0.65}, "Sr": {"effective_coordination_number": 6.02, "oxygen_bond_angstrom": 2.596, "share_of_its_oxygens_on_Si": 0.68, "share_of_its_oxygens_on_Hf": 0.41}}, "Si_O_Si_bridges": 41, "oxygens_on_one_Si": 14, "O_O_bonds": 0}, "structure_from_the_learned_potentials": {"cell_angstrom": [10.5, 10.5, 29.0], "elements": "O Si O O O O Si O O O Si O O O Si O O Si O Si O Si O O O Si O Si Si O Si Si O O O O Si O O O O O Si O O O O O Si Si Si Si O O O O O O O O Si O O Si Si Si O O Si O Si O O Hf O Hf Hf Hf Hf O Hf O Hf Hf O O Hf O Hf O Hf O Hf O O Hf O O O Hf O Hf O O O O O O O O O O Hf O O O O O O O O O O O Hf Hf Hf O Hf O O Hf O O O O Hf O Hf O Hf O O O O O Dy Dy O O O O Dy O Sr O Sr O O Sr Sr Dy", "tags": "010100001001101001000101011101000010001111011110110101011011111010010011112211221221121212112222111112212221122121222111122212211112121112222121111111111111111111", "positions_angstrom": [[2.121, 7.28, 5.183], [6.228, 8.829, 9.892], [10.264, 1.556, 7.918], [2.116, 6.92, 14.667], [2.691, 8.242, 7.672], [8.355, 8.876, 6.737], [4.831, 10.38, 6.066], [0.05, 10.174, 5.957], [4.813, 2.282, 10.617], [6.27, 8.581, 8.305], [0.687, 0.964, 6.694], [2.562, 7.637, 12.195], [1.448, 2.675, 9.854], [10.127, 7.461, 5.554], [2.119, 6.499, 11.082], [0.096, 8.623, 7.97], [5.405, 4.219, 6.332], [4.963, 6.156, 10.016], [1.073, 3.748, 7.522], [0.381, 2.865, 8.677], [3.674, 9.359, 5.488], [8.846, 2.887, 10.921], [3.021, 3.514, 5.659], [5.026, 7.783, 10.263], [0.8, 4.905, 5.199], [4.554, 4.585, 13.766], [6.153, 5.506, 10.883], [3.742, 1.146, 11.255], [0.868, 6.426, 5.766], [3.292, 3.723, 13.267], [1.425, 3.586, 5.947], [3.498, 0.993, 8.289], [4.831, 1.484, 5.592], [4.603, 10.494, 7.659], [6.174, 10.445, 9.933], [6.742, 6.724, 6.575], [9.913, 8.779, 6.507], [4.023, 2.496, 7.891], [3.28, 0.47, 9.828], [9.677, 8.011, 15.274], [7.685, 8.97, 13.668], [9.886, 10.416, 14.213], [6.857, 8.356, 6.819], [8.349, 4.216, 11.772], [3.773, 8.853, 14.25], [9.467, 3.375, 9.486], [9.929, 2.051, 11.759], [1.055, 6.288, 7.385], [2.412, 6.217, 16.17], [7.047, 5.114, 12.148], [1.317, 7.613, 8.275], [8.148, 8.012, 12.364], [0.813, 2.128, 5.544], [7.698, 6.474, 12.796], [2.126, 0.716, 7.436], [5.122, 0.524, 12.111], [2.478, 1.198, 12.21], [6.137, 9.443, 5.823], [7.481, 1.962, 10.866], [1.43, 7.346, 9.858], [3.329, 7.461, 13.646], [8.034, 10.097, 16.105], [4.372, 6.21, 13.57], [5.452, 5.758, 6.946], [6.07, 1.245, 10.886], [3.242, 7.932, 6.154], [4.287, 6.706, 6.339], [3.465, 5.759, 10.492], [4.372, 2.923, 6.348], [5.309, 5.519, 8.552], [8.846, 9.318, 14.881], [1.155, 5.44, 11.792], [4.416, 2.101, 19.596], [6.377, 3.17, 16.046], [2.597, 3.424, 21.796], [4.348, 4.839, 22.282], [4.557, 5.836, 18.459], [9.522, 3.148, 19.63], [4.347, 10.086, 22.296], [6.102, 5.951, 22.002], [5.887, 8.648, 19.626], [9.596, 3.421, 21.8], [0.847, 4.836, 22.282], [2.576, 8.814, 19.711], [2.625, 5.015, 18.523], [2.597, 0.699, 22.0], [9.8, 8.626, 19.68], [4.346, 8.712, 23.767], [0.844, 0.9, 18.139], [7.843, 3.463, 23.755], [4.298, 0.866, 17.944], [5.939, 4.364, 18.008], [9.598, 2.17, 23.384], [2.597, 8.672, 21.812], [4.344, 3.467, 23.753], [0.848, 10.084, 22.296], [0.99, 1.136, 16.148], [1.506, 7.152, 17.161], [0.815, 2.156, 19.721], [0.697, 5.882, 18.599], [7.864, 1.845, 19.792], [7.849, 4.836, 22.286], [0.847, 6.27, 23.813], [7.843, 9.515, 19.886], [4.348, 1.028, 23.812], [6.094, 3.426, 21.798], [6.095, 8.674, 21.812], [0.803, 4.602, 20.226], [0.886, 9.982, 20.165], [0.848, 1.026, 23.814], [0.85, 3.465, 23.753], [5.896, 9.938, 18.091], [2.598, 7.417, 23.391], [4.47, 4.578, 20.176], [7.853, 6.27, 23.816], [9.597, 0.693, 22.004], [6.1, 0.699, 22.002], [7.847, 4.44, 16.03], [9.828, 4.462, 18.135], [6.384, 1.895, 17.732], [1.054, 7.448, 19.864], [9.599, 5.949, 21.998], [9.596, 8.67, 21.811], [4.347, 6.272, 23.811], [6.197, 3.106, 19.647], [7.846, 10.084, 22.298], [6.098, 2.174, 23.383], [7.291, 1.932, 14.873], [2.63, 3.352, 19.652], [4.306, 1.313, 16.037], [9.417, 1.846, 17.748], [2.598, 2.175, 23.382], [4.298, 9.913, 20.19], [2.596, 5.951, 21.997], [2.581, 10.036, 18.023], [2.578, 2.234, 17.901], [7.908, 0.404, 18.096], [7.848, 1.025, 23.817], [9.599, 7.417, 23.391], [0.848, 8.712, 23.767], [6.099, 7.42, 23.393], [4.069, 7.474, 19.536], [7.843, 8.711, 23.769], [6.347, 6.99, 18.616], [9.846, 9.889, 18.134], [3.95, 6.39, 16.625], [2.471, 2.822, 15.452], [9.56, 1.93, 15.165], [0.571, 3.097, 14.15], [9.399, 7.029, 18.605], [6.06, 4.311, 13.154], [9.728, 8.084, 12.253], [7.917, 5.572, 17.89], [4.69, 4.045, 15.304], [1.436, 9.211, 15.666], [1.741, 4.776, 16.041], [10.26, 6.039, 13.871], [7.838, 4.484, 20.031], [7.41, 8.463, 10.971], [0.347, 10.238, 11.843], [5.69, 10.393, 14.511], [1.412, 3.23, 12.028]]}, "structure_after_r2SCAN": {"cell_angstrom": [10.5, 10.5, 29.0], "elements": "O Si O O O O Si O O O Si O O O Si O O Si O Si O Si O O O Si O Si Si O Si Si O O O O Si O O O O O Si O O O O O Si Si Si Si O O O O O O O O Si O O Si Si Si O O Si O Si O O Hf O Hf Hf Hf Hf O Hf O Hf Hf O O Hf O Hf O Hf O Hf O O Hf O O O Hf O Hf O O O O O O O O O O Hf O O O O O O O O O O O Hf Hf Hf O Hf O O Hf O O O O Hf O Hf O Hf O O O O O Dy Dy O O O O Dy O Sr O Sr O O Sr Sr Dy", "tags": "010100001001101001000101011101000010001111011110110101011011111010010011112211221221121212112222111112212221122121222111122212211112121112222121111111111111111111", "positions_angstrom": [[2.121, 7.28, 5.183], [6.359, 8.922, 9.863], [10.264, 1.556, 7.918], [2.403, 7.659, 14.327], [2.691, 8.242, 7.672], [8.355, 8.876, 6.737], [4.831, 10.38, 6.066], [0.05, 10.174, 5.957], [4.905, 2.369, 10.502], [6.27, 8.581, 8.305], [0.687, 0.964, 6.694], [2.789, 7.986, 11.877], [1.483, 2.609, 9.804], [10.127, 7.461, 5.554], [2.244, 6.691, 11.018], [0.096, 8.623, 7.97], [5.405, 4.219, 6.332], [5.069, 6.236, 9.995], [1.073, 3.748, 7.522], [0.381, 2.865, 8.677], [3.674, 9.359, 5.488], [8.952, 2.973, 10.996], [3.021, 3.514, 5.659], [5.207, 7.848, 10.332], [0.8, 4.905, 5.199], [4.709, 4.882, 13.574], [6.234, 5.524, 10.85], [3.881, 1.245, 11.241], [0.868, 6.426, 5.766], [3.533, 3.96, 13.003], [1.425, 3.586, 5.947], [3.498, 0.993, 8.289], [4.831, 1.484, 5.592], [4.603, 10.494, 7.659], [6.29, 10.546, 9.846], [6.742, 6.724, 6.575], [9.913, 8.779, 6.507], [4.023, 2.496, 7.891], [3.33, 0.503, 9.858], [9.533, 7.998, 15.233], [8.044, 9.251, 13.374], [10.449, 10.324, 13.939], [6.857, 8.356, 6.819], [8.512, 4.373, 11.726], [4.398, 9.184, 13.712], [9.545, 3.398, 9.532], [10.021, 2.182, 11.918], [1.055, 6.288, 7.385], [2.743, 7.038, 15.819], [7.252, 5.313, 12.073], [1.317, 7.613, 8.275], [8.427, 8.195, 12.152], [0.813, 2.128, 5.544], [7.868, 6.709, 12.611], [2.126, 0.716, 7.436], [5.286, 0.674, 12.036], [2.64, 1.361, 12.227], [6.137, 9.443, 5.823], [7.589, 2.067, 10.886], [1.404, 7.437, 9.842], [3.676, 7.856, 13.255], [8.455, 10.565, 15.597], [4.517, 6.455, 13.203], [5.452, 5.758, 6.946], [6.181, 1.354, 10.788], [3.242, 7.932, 6.154], [4.287, 6.706, 6.339], [3.534, 5.897, 10.396], [4.372, 2.923, 6.348], [5.309, 5.519, 8.552], [9.214, 9.456, 14.639], [1.345, 5.653, 11.822], [4.784, 2.743, 18.995], [6.842, 3.833, 15.406], [2.976, 4.038, 21.136], [4.727, 5.452, 21.621], [5.019, 6.424, 17.838], [9.869, 3.795, 18.975], [4.726, 10.699, 21.635], [6.481, 6.564, 21.341], [6.248, 9.249, 18.992], [9.975, 4.034, 21.14], [1.226, 5.45, 21.621], [2.896, 9.241, 18.98], [3.06, 5.651, 17.984], [2.976, 1.312, 21.339], [10.164, 9.194, 19.09], [4.725, 9.326, 23.107], [1.143, 1.439, 17.655], [8.222, 4.077, 23.094], [4.623, 1.376, 17.47], [6.461, 5.032, 17.309], [9.977, 2.784, 22.723], [2.976, 9.286, 21.151], [4.723, 4.08, 23.092], [1.227, 10.698, 21.635], [1.267, 1.655, 15.639], [2.17, 8.096, 16.936], [1.164, 2.763, 19.168], [1.065, 6.456, 17.97], [8.17, 2.456, 19.195], [8.228, 5.45, 21.625], [1.226, 6.884, 23.152], [8.183, 10.138, 19.292], [4.727, 1.641, 23.152], [6.473, 4.04, 21.137], [6.474, 9.287, 21.152], [1.136, 5.195, 19.548], [1.271, 10.539, 19.505], [1.227, 1.64, 23.153], [1.229, 4.078, 23.092], [6.267, 10.528, 17.424], [2.977, 8.031, 22.731], [4.935, 5.197, 19.517], [8.232, 6.884, 23.155], [9.976, 1.307, 21.344], [6.478, 1.312, 21.341], [8.286, 5.105, 15.245], [10.136, 5.088, 17.465], [6.699, 2.516, 17.067], [1.369, 7.981, 19.377], [9.978, 6.562, 21.337], [9.974, 9.284, 21.15], [4.726, 6.885, 23.151], [6.582, 3.762, 18.982], [8.225, 10.698, 21.637], [6.477, 2.788, 22.722], [7.685, 2.395, 14.406], [3.0, 3.961, 19.04], [4.255, 1.466, 15.511], [9.773, 2.44, 17.245], [2.977, 2.788, 22.721], [4.641, 10.514, 19.468], [2.975, 6.564, 21.336], [2.912, 10.663, 17.484], [2.885, 2.835, 17.358], [8.265, 1.028, 17.577], [8.227, 1.639, 23.157], [9.978, 8.03, 22.731], [1.227, 9.325, 23.107], [6.478, 8.033, 22.732], [4.505, 8.04, 18.955], [8.222, 9.324, 23.108], [6.742, 7.658, 17.902], [10.125, 10.496, 17.595], [4.334, 6.957, 16.021], [2.661, 3.332, 15.191], [9.882, 2.016, 14.393], [0.798, 3.65, 13.903], [9.805, 7.602, 18.057], [6.306, 4.582, 13.202], [9.996, 8.172, 11.986], [8.349, 6.357, 17.055], [4.819, 4.41, 15.132], [2.452, 10.184, 15.01], [1.728, 5.766, 15.835], [10.418, 6.063, 13.938], [8.208, 5.126, 19.39], [7.664, 8.605, 10.767], [0.691, 10.193, 11.504], [6.176, 10.754, 14.384], [1.626, 3.455, 11.87]]}, "notes_on_the_results": {"known_limit": "Where our DFT code holds a lanthanide's 4f shell in the core, it uses pslibrary's PAW files with an added f projector. That projector was set by agreement with VASP, so a repeat in VASP isn't wholly independent. "}, "run_times": ["melt and quench of 2 cells with the learned potential PET-MAD, 64 runs (162 atoms): 2,756 to 5,917 s each on 4 vCPUs (AMD EPYC, Intel Xeon).", "r²SCAN relaxation in our DFT code, 128 runs (162 atoms): 117 to 657 s each on 16 vCPUs (AMD EPYC, Intel Xeon).", "HSE06 single point in our DFT code, 3 runs (162 atoms): 577 to 1,061 s each on 16 vCPUs (AMD EPYC, Intel Xeon)."]}